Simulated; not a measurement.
{"formula": "Ni2Cu3In", "space_group": "P6/mmm", "property": "relaxed structure and formation energy", "method": {"name": "r²SCAN", "program": "dft", "known_error": "On alloys and other crystals with few anions or none in our tests, it missed measured formation enthalpies by 0.05 eV per atom and volumes by 1.5% on average. Its competing phases and elements may have used any of our builds. Put on one zero, their energies agreed within 0.13 meV per atom in nine of ten, but about one magnetic run in fifty ended in another state."}, "notes": ["A learned potential took the relaxation's first steps, and DFT finished it. No distortion of lower symmetry was looked for, except any that an order of spins or orbitals brings, so the crystal may be unstable against one.", "The hull is built from a list of measured and predicted phases of these elements, in the same method. Most of those were relaxed by a learned potential and then loosely by DFT, which in a few left the potential's cell as it was.", "In our tests the cohesive energies of 22 transition metals missed by 0.4 eV per atom on average, and a compound carries its elements' errors in proportion.", "The states at the Fermi level are averaged over about 0.1 eV.", "The formation energy is relative to ferromagnetic fcc Ni, fcc Cu and tetragonal In.", "Our list of phases has no other structure of this formula, so none was compared."], "values": {"formation_energy_eV_per_atom": 0.019, "energy_above_hull_meV_per_atom": 93, "cohesive_energy_eV_per_atom": 3.88, "band_gap_eV": 0.0, "states_at_fermi_level_per_eV_per_atom": 0.47, "unenhanced_sommerfeld_coefficient_mJ_per_K2_per_mol_of_atoms": 1.1, "density_g_per_cm3": 8.87, "volume_Å3_per_atom": 13.2, "magnetic_order": "none", "dimensions_of_bonding": 3, "is_polar": false, "nearest_neighbours_Å": {"Cu–Cu": 2.36, "Ni–Cu": 2.46, "Ni–In": 2.73}, "neighbours": {"Ni": "6 Cu at 2.46 Å, 3 Ni at 2.73 Å and 3 In at 2.73 Å", "Cu": "4 Cu at 2.36 Å, 4 Ni at 2.46 Å and 4 In at 3.13 Å", "In": "6 Ni at 2.73 Å and 12 Cu at 3.13 Å"}, "lowest_mixture_of_other_formulas": [{"formula": "Cu", "share_of_atoms": 0.5}, {"formula": "NiIn", "space_group": "P6/mmm", "share_of_atoms": 0.333, "formation_energy_eV_per_atom": -0.222, "structure_is_from": "the Materials Project"}, {"formula": "Ni", "share_of_atoms": 0.167}], "energy_above_that_mixture_meV_per_atom": 93}, "structure": {"cell": {"a": 4.722, "c": 4.1}, "sites": [["Ni", "2c", "1/3", "2/3", 0], ["Cu", "3g", 0.5, 0, 0.5], ["In", "1a", 0, 0, 0]], "relaxed_in": "r²SCAN", "before_relaxation": {"source": "a calculated one from the Alexandria database", "space_group": "P6/mmm", "cell": {"a": 4.787, "c": 4.154}, "sites": [["Ni", "2c", "1/3", "2/3", 0], ["Cu", "3g", 0.5, 0, 0.5], ["In", "1a", 0, 0, 0]]}}, "notes_on_the_results": {"notes": ["No lower state came from starting with parallel or opposed spins."]}, "run_times": {"relaxation_and_ground_state": ["The learned potential PET-OMat, first guess at the structure, which DFT may not use (6 atoms): 8 s on 4 vCPUs (Intel Xeon).", "r²SCAN single point, 11 runs: from 6 s (6 atoms, 150 k-points, spin-polarised) to 16 s (12 atoms, 320 k-points, spin-polarised, light settings) on 4 vCPUs (AMD EPYC), summing to 1.8 min.", "r²SCAN single point, 2 runs (12 atoms, spin-polarised, light settings): 12 s (288 k-points) and 13 s (384 k-points) on 16 vCPUs (AMD EPYC).", "r²SCAN relaxation (6 atoms, 576 k-points, 6 steps): 10 s on 4 vCPUs (AMD EPYC).", "r²SCAN relaxation (6 atoms, 1,452 k-points, 4 steps): 8 s on 16 vCPUs (AMD EPYC).", "r²SCAN single point with band energies (6 atoms, 810 k-points, bands at 224 k-points): 17 s on 4 vCPUs (AMD EPYC).", "Together these used 18 vCPU-minutes."]}}